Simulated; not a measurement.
{"formula": "Rb2NaBiF6", "space_group": "Fm-3m", "property": "refractive index and optical absorption", "method": {"name": "r²SCAN by independent particles, moved to HSE06's gap, without excitons, local fields, phonons or spin–orbit coupling", "program": "dft", "known_error": "In our tests on 54 crystals with direct gaps over 1.2 eV, it missed the refractive index measured below the gap by 3% on average, while Abbe numbers were about a quarter too high, and absorption near the edge was often only half the measured."}, "notes": ["The onsets share the error of HSE06's gap. In our tests on 56 compounds of Tl, Pb or Bi, HSE06 without spin–orbit coupling missed the measured gap by 0.5 eV on average, and was usually too wide.", "The remaining notes are on the crystal's structure and ground state.", "Without spin–orbit coupling, the gap in r²SCAN of a compound of Pb, Bi or Po can be far wider than the real one, as it is in PbTe and Bi₂Te₃.", "With spin–orbit coupling a gap in r²SCAN is usually too narrow, so it needn't be nearer the real one than the gap without."], "caution": "Some of these results are doubtful; see the notes after them.", "structure": {"cell": {"a": 8.983}, "sites": [["Rb", "8c", 0.25, 0.25, 0.25], ["Na", "4a", 0, 0, 0], ["Bi", "4b", 0.5, 0.5, 0.5], ["F", "24e", 0.2496, 0, 0]], "relaxed_in": "r²SCAN", "starting_structure": "a measured one from the Crystallography Open Database"}, "values": {"refractive_index_at_long_wavelengths": 1.54, "electronic_permittivity": 2.37, "refractive_index_at_589_nm": 1.55, "abbe_number": 47, "onset_of_direct_absorption_at_1_per_μm_eV": 6.49, "onset_above_band_gap_eV": 0.09, "onset_of_direct_absorption_at_10_per_μm_eV": 6.53, "direct_absorption_at_589_nm_per_μm": 0, "efficiency_of_an_ideal_solar_cell_0.5_μm_thick_by_direct_absorption_percent": 0.0}, "ground_state": {"method": "r²SCAN", "program": "dft", "energy_above_hull_meV_per_atom": 16, "magnetic_order": "none"}, "notes_on_the_results": {"notes": ["Every transition is moved up by 0.88 eV, which makes the least direct gap 6.49 eV, as in HSE06. The band gap in HSE06 is 6.41 eV, and without phonons nothing is absorbed between the two.", "The transition across r²SCAN's least direct gap, at L, is allowed: its Kane energy 2|p|²/m is 1.81 eV, as a mean over polarisations.", "Up to 13 eV, the mean ε₂, smoothed, has peaks of 3.1 at 6.8 eV, 5.0 at 7.2 eV, 3.3 at 9.6 eV and 1.5 at 12.2 eV.", "Spin–orbit coupling, which is left out, narrows the least direct gap by 0.91 eV, and may move the onsets by as much."]}, "run_times": {"this_property": ["HSE06 single point with band energies (10 atoms, 3×3×3 k-mesh, bands at 3 k-points): 8 s on 16 vCPUs (Intel Xeon).", "r²SCAN single point with independent-particle optics, 2 runs (10 atoms, 5×5×5 k-mesh): 6 s (1 k-point for the optics, 25 empty bands) and 36 s (39 empty bands) on 4 vCPUs (AMD EPYC).", "Together these used 4.9 vCPU-minutes."]}}